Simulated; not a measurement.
{"formula": "YCu3Mn4O12", "space_group": "Im-3", "property": "magnetic ground state among collinear orders", "method": {"name": "r²SCAN+U (U = 1.7 eV on Mn)", "program": "dft", "known_error": "On oxides and halides with a U in our tests, it told rightly whether a magnet has a net moment or is an antiferromagnet in 158 of 184, missed measured ordered moments by 0.3 μB on average, and gave an order to 10 of 11 that really have none. Its competing phases and elements may have used one too. Put on one zero, their energies agreed within 0.13 meV per atom in nine of ten, but about one magnetic run in fifty ended in another state."}, "notes": ["The moments are spins alone, and a site's is that within a sphere whose radius is about 0.4 of its atom's shortest bond.", "The polarisation is averaged over about 0.1 eV.", "r²SCAN binds monovalent Cu in oxides too weakly against divalent Cu and the metal, by about 0.1 eV for each Cu atom in our test against measurement. So it makes Cu₂O unstable against CuO and Cu, though the real one is stable."], "caution": "Some of these results are doubtful; see the notes after them.", "values": {"magnetic_order": "ferrimagnetic", "kind_of_order_is_decided_in_this_method": true, "net_moment_μB_per_formula_unit": 10.0, "magnetisation_T": 0.61, "site_moments_μB": {"Cu": -0.64, "Mn": 2.88, "O": -0.1}, "spin_polarisation_at_fermi_level_percent": 100, "whole_band_gap_of_the_insulating_spin_eV": 2.02, "list_of_orders": [{"order": "the ground state's order (spins opposed in all of the Cu–Mn pairs at 3.15 Å and none of the Mn–Mn pairs at 3.64 Å)", "energy_meV_per_magnetic_atom": -47}, {"order": "spins opposed in 2/3 of the Cu–Mn pairs at 3.15 Å and none of the Mn–Mn pairs at 3.64 Å", "energy_meV_per_magnetic_atom": -30}, {"order": "spins opposed in 1/3 of the Cu–Mn pairs at 3.15 Å and none of the Mn–Mn pairs at 3.64 Å", "energy_meV_per_magnetic_atom": -14.9}, {"order": "parallel spins", "energy_meV_per_magnetic_atom": 0}, {"order": "spins opposed in half of the Cu–Mn pairs at 3.15 Å and all of the Mn–Mn pairs at 3.64 Å", "energy_meV_per_magnetic_atom": 59}]}, "measured": ["Measured: saturation moment per atom 0.47 μB.", "Measured: saturation moment per atom 0.47 μB (distorted perovskite, NaMn7O12 type, 4.2 K, magnetisation isotherms)."], "structure": {"cell": {"a": 7.256}, "sites": [["Y", "2a", 0, 0, 0], ["Cu", "6b", 0, 0.5, 0.5], ["Mn", "8c", 0.25, 0.25, 0.25], ["O", "24g", 0, 0.1772, 0.298]], "relaxed_in": "r²SCAN+U (U = 1.7 eV on Mn)", "starting_structure": "a calculated one from the Materials Project"}, "ground_state": {"method": "r²SCAN+U", "program": "dft", "energy_above_hull_meV_per_atom": 11}, "notes_on_the_results": {"notes": ["By their coarse meshes of k-points, the list's energies can be several meV off.", "The crystal's relaxation began in space group Immm with 20 atoms in the primitive cell, and ended within 0.03 Å of the higher symmetry of space group Im-3.", "Spins are opposed in all of the Cu–Mn pairs at 3.14 Å and in none of the Cu–Cu pairs at 3.63 Å. The pairs that O bridges at over 140° are Mn–O–Mn at 3.63 Å (142°), all parallel.", "This is the lowest state found from 14 collinear starts. The list's distances and energies, per Cu or Mn atom, are from rougher runs with fewer k-points, on the structure relaxed from parallel spins. With the two compared states relaxed and with the full k-points, this state lies 51 meV per Cu or Mn atom below parallel spins. The list leaves out further states, from −9.8 up.", "The electrons with a U may settle in several states, and this is the lowest that a search found in this cell.", "It is a half-metal, with its gap in the minority spin.", "The crystal comes out as a metal with its U, which suits insulators: a U favours moments, and an order of charges or orbitals that would open a gap can be missed."]}}